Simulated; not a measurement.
{"formula": "WO3", "space_group": "Pbcn", "property": "point defect", "of": {"defect": "F on O's site", "site": ["O", "8d", 0.2181, 0.4948, 0.0122]}, "method": {"name": "r²SCAN supercell at one k-point, searched from several starting structures in PBEsol, relaxed in VASP, given its energies by single points in our DFT code, corrected for its size, and set against HSE06's band edges", "program": "VASP 6.6.1 for the supercells' structures, with our DFT code for their energies, our DFT code for the band edges and the permittivity, and pydefect 0.10.1 for the correction", "known_error": "Twenty donors' levels were 0.15 eV from measured ones on average, but the seven deeper than 0.1 eV were 0.4 off and the worst 1.4; formation energies were 0.5 eV off for Schottky and Frenkel pairs, nearly all in halides, and a like calculation of neutral oxygen vacancies was 0.8 eV off. All those tests but the oxygen vacancies' had VASP's energies for the supercells, and not our DFT code's. The cells weren't relaxed again in our DFT code, which would usually change the energies only slightly."}, "notes": ["F₂ and O₂ are taken as no richer than at 1000 K and 1 bar, and all else is at 0 K.", "Only the nearest neighbours are listed, so longer bonds may be left out. In such a compound of W, HSE06's gap may be too wide as well as too narrow, and the levels' depths err with it. The edges' error also passes into the formation energies of charged states, and of those with a shallow or localised carrier.", "The remaining notes are on the crystal's structure and ground state.", "A measured crystal that otherwise matches it is reported with a distortion to a lower symmetry, which the calculated one lacks.", "The gap in r²SCAN is typically 20 to 30% too narrow, by our tests."], "caution": "Some of these results are doubtful; see the notes after them.", "values": {"host_band_gap_eV": 2.88, "stable_charges": [1, 0], "further_charges_may_be_stable": true, "transition_levels": [{"charges": "+1/0", "above_valence_band_eV": 2.88, "below_conduction_band_eV": 0.0, "kind": "shallow donor"}], "formation_energy_with_fermi_level_at_valence_band_top_eV": {"+1": -2.98, "0": -0.1}, "formation_energy_with_fermi_level_in_mid_gap_eV": -1.54, "growth_for_these_energies": {"favours_the_defect": "most", "chemical_potentials_from_elements_at_0_K_eV": {"F": -3.06, "O": -2.29}, "in_equilibrium_with": ["solid W₉O₂₆ (structure by analogy)", "solid WO₂F₂ from the Materials Project"]}}, "structure": {"cell": {"a": 7.338, "b": 7.769, "c": 7.58}, "sites": [["W", "8d", 0.2482, 0.2181, 0.0279], ["O", "8d", 0.0004, 0.2206, 0.9655], ["O", "8d", 0.2144, 0.2424, 0.2594], ["O", "8d", 0.2181, 0.4948, 0.0122]], "relaxed_in": "r²SCAN", "starting_structure": "a calculated one from the Materials Project"}, "ground_state": {"method": "r²SCAN", "program": "our DFT code", "energy_above_hull_meV_per_atom": 0, "magnetic_order": "none"}, "notes_on_the_results": {"notes": ["Its formation energy is below zero at every Fermi level, so either the crystal takes up this defect in bulk, or a competing phase that would limit it isn't listed.", "Charges from +1 to −1 were calculated, in a supercell of 64 atoms whose images lie 10.5 Å apart. There, at one mean-value k-point, away from Γ, VASP relaxed ten defect structures with PBEsol, and then, with r²SCAN, the best at each charge that the defect held. A relaxation stops, often at its first step in the second functional, once it is predicted to gain under 4 meV more in the first or 8 meV in the second, and that gain is counted. One that runs out of steps may have up to 50 meV left. The size correction (after Kumagai and Oba) uses a static permittivity of 11 to over 200 by axis. Of three sites it is on the one that is lowest at a charge of +1, by 0.01 and 0.26 eV in PBEsol. Its other charges were started only there, and on another site its levels may differ.", "Aligned by the mean electrostatic potential, HSE06's valence-band top lies 0.68 eV below r²SCAN's, and its conduction-band bottom 0.30 eV above r²SCAN's, whose gap is 1.90 eV with the supercell's settings. These values leave out spin–orbit coupling, which narrows the ground state's gap by 0.07 eV. Unless it is said below, a deep level stays put while those edges move, so its depth changes by that edge's shift.", "The formation energies and levels are from single points in our DFT code with r²SCAN, at the same k-point, on the structures that VASP relaxed: the perfect cell's and the defect's at a charge of +1. The elements' energies are our DFT code's too, as the chemical potentials are. The structures, the spins, the orbitals that decide which states count and the band masses are VASP's. So are r²SCAN's own gap and band edges above.", "The level (+1/0) is shallow: no deeper state of its electron was found by a search that began in PBEsol, and a hydrogen-like model with a calculated band mass of 0.42 free-electron masses binds it by under 0.01 eV.", "At a charge of +1, it has 2 W at 2.05 to 2.20 Å, where O had 2 W at 1.76 to 2.16 Å.", "At a charge of −1 the extra electrons spread widely from each of the search's usual starting structures that settled in PBEsol, whose conduction band lies too low. So four distorted starting structures were relaxed again at a k-point where that band lies 0.37 eV higher. None gave a settled structure with those electrons localised in the gap. A DX centre isn't ruled out."]}, "run_times": {"this_property": ["Our DFT code, HSE06 single point (32 atoms, 3×3×3 k-mesh): 70 s on 16 vCPUs (AMD EPYC).", "Our DFT code, r²SCAN single point with band energies (32 atoms, 54 k-points, bands at 4 k-points): 9 s on 16 vCPUs (AMD EPYC).", "Our DFT code, r²SCAN DFPT Γ-point phonons, permittivity and Born charges with their ground state (32 atoms, 36 k-points, further k-points of its own for the field's response): 3.5 min on 16 vCPUs (AMD EPYC).", "Our DFT code, r²SCAN DFPT Γ-point phonons with their ground state (32 atoms, 128 k-points): 3.9 min on 16 vCPUs (AMD EPYC).", "pydefect, finite-size charge corrections, 10 runs: 2 to 3 s each on 4 vCPUs, summing to 26 s.", "Our DFT code, r²SCAN single point, 2 runs (64 atoms, 1 k-point): 14 s (charged cell) and 15 s on 4 vCPUs (Intel Xeon).", "Its runs, timed or not, include those on the perfect crystal, and any on an element, but not those behind its hull of competing phases."]}}